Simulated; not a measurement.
{"formula": "Mn3N2", "space_group": "I4/mmm", "property": "dilute substitutional solute", "of": {"solute": "Sb"}, "method": {"name": "r²SCAN supercell, relaxed in a fixed cell and corrected for its strain", "program": "dft", "known_error": "In pure non-magnetic metals, plain r²SCAN missed 22 measured heats of solution by 0.13 eV on average and up to 0.5, 32 changes of volume by 0.6 Å³ and up to 3.8, with transition metals' the worst, and 18 bindings with a vacancy by 0.07 eV and up to 0.2, and all three heats at saturation were 0.3 to 0.7 eV too high; no compound was checked; no magnet was checked in this functional."}, "notes": ["One atom of Sb took the place of one of Mn or N in an antiferromagnetic supercell of 100 atoms that repeats every 9.4 Å, and the atoms were relaxed in the fixed cell. Each of three unlike sites was calculated.", "An element's sites are numbered in the order in which the structure lists them.", "The remaining notes are on the crystal's structure and ground state.", "r²SCAN can give a metal moments that are too large, or that the real one lacks, and can choose the wrong order.", "r²SCAN's large moments on Mn made several metals' volumes over 5% too large in our tests."], "values": {"replaces": "Mn", "site": ["Mn", "2a", 0, 0, 0], "heat_of_solution_from_its_element_eV": 2.77, "chemical_potential_of_the_replaced_atom_for_that_heat_from_its_element_eV": -0.29, "heat_of_solution_at_saturation_eV": 2.95, "change_of_volume_Å3_per_solute_atom": 8.9}, "structure": {"cell": {"a": 2.962, "c": 12.055}, "sites": [["Mn", "2a", 0, 0, 0], ["Mn", "4e", 0, 0, 0.3335], ["N", "4e", 0, 0, 0.1603]], "relaxed_in": "r²SCAN", "starting_structure": "a calculated one from the Materials Project"}, "ground_state": {"method": "r²SCAN", "program": "dft", "energy_above_hull_meV_per_atom": 0, "magnetic_order": "antiferromagnetic"}, "notes_on_the_results": {"notes": ["Its heat of solution on Mn1 is 2.77 eV, counted from rhombohedral Sb (space group R-3m). That is for the growth of the host that favours the solute most, with a chemical potential, counted from the element at 0 K, of −0.29 eV for Mn, in equilibrium with N₂ gas at 1000 K and 1 bar. The heat would be 4.25 eV on Mn2 and 4.94 eV on N, in the growth that favours each. So those differences needn't be site preferences. The Sb prefers the site of Mn1 to that of N by 2.55 eV where the host is grown poorest in Mn, and the site of Mn1 to that of N by 1.92 eV where it is poorest in N. At saturation the heat on Mn1 is 2.95 eV, with chemical potentials, counted from the elements at 0 K, of −0.18 eV for Sb and −0.29 eV for Mn, in equilibrium with N₂ gas at 1000 K and 1 bar and solid MnSb from the Materials Project. The higher the heat at saturation, the less dissolves.", "With the Sb on Mn1, relaxing moves the nearest atoms: 2 N by 0.27 Å outwards. The Sb stays on the site, and as nearest neighbours has 2 N at 2.20 Å. By the cell's stress and the host's bulk modulus, each atom of Sb would swell the crystal by 8.9 Å³, or 85% of a mean atom's volume. For the fixed cell's strain, 0.02 eV has been taken off its energy there. For a large misfit, larger cells changed the heats by up to 0.2 eV in our three tests, and may change them by more. The Sb itself has next to no moment. The cell has a net moment of 4.76 μB.", "On Mn2 the Sb would change the volume by +8.0 Å³, ends 0.55 Å off the site, and has 5 N at 2.20 to 2.61 Å. On N it would change the volume by +18.6 Å³, ends 1.27 Å off the site, and has 6 Mn at 2.36 to 2.79 Å.", "No site between the atoms was calculated. Each cell was relaxed again after the Sb had been pushed 0.3 Å off its place, so that no symmetry could hold it. That gained no more than 0.02 eV. A lower form may still have been missed. Zero-point motion and the entropy of vibrations are left out."]}, "run_times": {"this_property": ["Choice of a supercell: 2 s on 16 vCPUs (AMD EPYC).", "r²SCAN single point (10 atoms, 1,440 k-points, spin-polarised): 95 s on 16 vCPUs (AMD EPYC).", "r²SCAN single point, 2 runs (10 atoms, 1,440 k-points, spin-polarised): 5 s each on one H100 GPU.", "r²SCAN single point (100 atoms, 144 k-points, spin-polarised): 9.1 min on 16 vCPUs (AMD EPYC).", "r²SCAN single point, 2 runs (100 atoms, 144 k-points, spin-polarised): 6.2 to 9.6 min each on 32 vCPUs.", "r²SCAN relaxation in a fixed cell, 9 runs (100 atoms, 18 k-points, spin-polarised): from 2.2 min (5 steps) to 14 min (17 steps) on 16 vCPUs (AMD EPYC), summing to 48 min.", "Together these used 24 vCPU-hours and 10 s of an H100.", "Its runs, timed or not, include those on the perfect crystal, but not any shared ones behind its elements' energies and its competing phases."]}}